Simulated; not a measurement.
{"formula": "TlSbB2O6", "space_group": "Cc", "property": "refractive index and optical absorption", "method": {"name": "r²SCAN by independent particles, moved to HSE06's gap, without excitons, local fields, phonons or spin–orbit coupling", "program": "dft", "known_error": "In our tests on 54 crystals with direct gaps over 1.2 eV, it missed the refractive index measured below the gap by 3% on average, while Abbe numbers were about a quarter too high, and absorption near the edge was often only half the measured."}, "notes": ["If p, d or f levels of Tl and Sb form a band edge, spin–orbit coupling mixes them, which can brighten a weak or forbidden transition, though not one that parity forbids, and can shrink the spread between polarisations.", "The remaining notes are on the crystal's structure and ground state.", "The gap in r²SCAN is typically 20 to 30% too narrow, by our tests."], "values": {"refractive_index_at_long_wavelengths": 1.85, "electronic_permittivity": 3.43, "refractive_index_at_589_nm": 1.89, "refractive_index_at_589_nm_by_polarisation": {"at 18° from c": 1.85, "at 53° from a": 1.91, "along b": 1.91}, "birefringence_at_long_wavelengths": 0.058, "birefringence_at_589_nm": 0.06, "abbe_number": 36, "onset_of_direct_absorption_at_1_per_μm_eV": 4.72, "onset_above_band_gap_eV": 0.16, "onset_of_direct_absorption_at_10_per_μm_eV": 5.26, "direct_absorption_at_589_nm_per_μm": 0, "efficiency_of_an_ideal_solar_cell_0.5_μm_thick_by_direct_absorption_percent": 0.0}, "structure": {"cell": {"a": 11.625, "b": 7.185, "c": 7.426, "beta": 124.56}, "sites": [["Tl", "4a", 0, 0.0099, 0], ["Sb", "4a", 0.0933, 0.4857, 0.8306], ["B", "4a", 0.295, 0.1349, -0.0008], ["B", "4a", 0.3257, 0.2051, 0.5864], ["O", "4a", 0.0942, 0.4172, 0.0854], ["O", "4a", 0.1976, 0.2594, 0.8565], ["O", "4a", 0.2493, 0.0501, 0.4677], ["O", "4a", 0.2697, 0.3783, 0.5309], ["O", "4a", 0.4288, 0.1841, 0.1527], ["O", "4a", 0.4614, 0.1941, 0.7643]], "relaxed_in": "r²SCAN", "starting_structure": "a guess, made by putting other elements into another crystal's structure, and relaxing or resizing it with learned potentials"}, "ground_state": {"method": "r²SCAN", "program": "dft", "energy_above_hull_meV_per_atom": 2, "magnetic_order": "none"}, "notes_on_the_results": {"notes": ["Every transition is moved up by 0.76 eV, which makes the least direct gap 4.56 eV, as in HSE06. That is also its band gap.", "The transition across r²SCAN's least direct gap, at Γ, is weak: its Kane energy 2|p|²/m is 0.01 eV, as a mean over polarisations. The first transition at that point whose mean Kane energy is 1 eV or more lies 1.54 eV higher.", "Some polarisation reaches 1 per μm at 4.71 eV, and at 5.08 eV all of them do, a spread of 0.37 eV. The first polarisation lies along b and the last at 7° from c, 90° apart.", "Up to 12 eV, the mean ε₂, smoothed by 0.1 eV, has peaks of 2.7 at 6.4 eV, 3.8 at 7.9 eV, 3.9 at 8.5 eV and 3.3 at 11.2 eV.", "The onsets share the error of HSE06's gap. In our tests on crystals other than halides to which it gave 4 to 6 eV, HSE06 missed 14 measured band gaps by 0.4 eV on average, nearly always too narrow, and 28 edges of absorption by as much, either way."]}, "run_times": {"this_property": ["HSE06 single point with band energies (20 atoms, 3×3×3 k-mesh, bands at 5 k-points): 65 s on 16 vCPUs (Intel Xeon).", "r²SCAN single point with independent-particle optics (20 atoms, 4×4×4 k-mesh, 127 bands, k·p interpolation between the k-points): 94 s on 4 vCPUs (Intel Xeon).", "r²SCAN single point with independent-particle optics (20 atoms, 4×4×4 k-mesh, 1 k-point for the optics, 34 empty bands): 47 s on 4 vCPUs (Intel Xeon).", "Together these used 27 vCPU-minutes."]}}